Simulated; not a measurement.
{"formula": "C12H10O2PbS2", "space_group": "P2_1/c", "property": "electric field gradients and quadrupole couplings", "method": {"name": "r²SCAN+rVV10", "program": "dft", "known_error": "In our tests on 74 crystals, 83 quadrupole couplings of various elements lay typically 10% from the measured ones, and within 25% four times in five, though small ones can be far off."}, "notes": ["The gradients are for atoms at rest. Vzz is the tensor's principal value of largest size. A coupling is the size of eQVzz/h, for the isotope's tabulated quadrupole moment Q (Stone, IAEA, INDC(NDS)-0833, 2021). A site's number counts its element's sites in the structure's order.", "Spin–orbit coupling is left out, which can move the gradients at and beside Pb. In our tests it moved some heavy elements' by next to nothing, and Bi's in Bi₂Se₃ by over half.", "We haven't compared a gradient at Pb with measurement, so the known error doesn't cover it.", "Our tests had no ²H. Where water or a CH₃, NH₃ or NH₄ group turns, a measured coupling is an average, and can be far smaller.", "The remaining notes are on the crystal's structure and ground state.", "Without spin–orbit coupling, the gap in r²SCAN+rVV10 of a compound of Pb, Bi or Po can be far wider than the real one, as it is in PbTe and Bi₂Te₃.", "With spin–orbit coupling a gap in r²SCAN+rVV10 is usually too narrow, so it needn't be nearer the real one than the gap without."], "caution": "Some of these results are doubtful; see the notes after them.", "structure": {"cell": {"a": 14.987, "b": 5.11, "c": 7.554, "beta": 97.71}, "sites": [["Pb", "2a", 0, 0, 0], ["H", "4e", 0.1932, 0.1408, 0.7084], ["H", "4e", 0.2325, 0.6422, 0.5048], ["H", "4e", 0.3529, 0.1419, 0.6652], ["H", "4e", 0.3927, 0.6445, 0.4637], ["H", "4e", 0.491, 0.335, 0.7531], ["C", "4e", 0.2007, -0.0009, 0.3576], ["C", "4e", 0.2364, 0.2985, 0.7645], ["C", "4e", 0.2581, 0.7008, 0.9295], ["C", "4e", 0.3267, 0.2975, 0.741], ["C", "4e", 0.3485, 0.7001, 0.9072], ["C", "4e", 0.3828, 0.0013, 0.3126], ["O", "4e", 0.4719, -0.0083, 0.2892], ["S", "4e", 0.0853, 0.502, 0.8846]], "relaxed_in": "r²SCAN+rVV10", "starting_structure": "a measured one from the Crystallography Open Database"}, "values": {"sites": {"Pb": {"Vzz_1e21_V_per_m2": 15.3, "asymmetry": 0.27}, "H1": {"Vzz_1e21_V_per_m2": 2.83, "asymmetry": 0.06, "isotope": "2H", "quadrupole_coupling_size_MHz": 0.195, "highest_NQR_line_MHz": 0.15}, "H2": {"Vzz_1e21_V_per_m2": 2.85, "asymmetry": 0.06, "isotope": "2H", "quadrupole_coupling_size_MHz": 0.197, "highest_NQR_line_MHz": 0.151}, "H3": {"Vzz_1e21_V_per_m2": 2.83, "asymmetry": 0.07, "isotope": "2H", "quadrupole_coupling_size_MHz": 0.196, "highest_NQR_line_MHz": 0.15}, "H4": {"Vzz_1e21_V_per_m2": 2.89, "asymmetry": 0.07, "isotope": "2H", "quadrupole_coupling_size_MHz": 0.2, "highest_NQR_line_MHz": 0.153}, "H5": {"Vzz_1e21_V_per_m2": 3.36, "asymmetry": 0.17, "isotope": "2H", "quadrupole_coupling_size_MHz": 0.233, "highest_NQR_line_MHz": 0.184}, "C1": {"Vzz_1e21_V_per_m2": -2.4, "asymmetry": 0.1}, "C2": {"Vzz_1e21_V_per_m2": 2.7, "asymmetry": 0.1}, "C3": {"Vzz_1e21_V_per_m2": 2.7, "asymmetry": 0.1}, "C4": {"Vzz_1e21_V_per_m2": 2.17, "asymmetry": 0.18}, "C5": {"Vzz_1e21_V_per_m2": 2.09, "asymmetry": 0.26}, "C6": {"Vzz_1e21_V_per_m2": -3.62, "asymmetry": 0.32}, "O": {"Vzz_1e21_V_per_m2": 14.8, "asymmetry": 0.95, "Vzz_axis": "at 45° to the line to its nearest atom, an H", "isotope": "17O", "quadrupole_coupling_size_MHz": 9.15, "highest_NQR_line_MHz": 2.44}, "S": {"Vzz_1e21_V_per_m2": 16.5, "asymmetry": 0.18, "isotope": "33S", "quadrupole_coupling_size_MHz": 27.7, "highest_NQR_line_MHz": 13.9}}}, "ground_state": {"method": "r²SCAN+rVV10", "program": "dft", "energy_above_hull_meV_per_atom": 184, "magnetic_order": "none"}, "notes_on_the_results": {"notes": ["By Löwdin's projections, O's p orbital along the axis of Vzz holds 1.34 electrons, and the two across it 1.77 each on average. These counts move charge from anions to cations, so they compare only between sites with like neighbours, and to about 0.03 electron. In our tests such counts followed large changes of a gradient, but not always those of about 10%.", "Where the asymmetry is near 1, Vzz's sign and axis say little.", "The remaining notes are on the crystal's structure and ground state.", "The crystal's relaxation moved far from the starting structure."]}, "run_times": {"this_property": ["r²SCAN+rVV10 single point with electric field gradients (54 atoms, 64 k-points): 16 s on 16 vCPUs (AMD EPYC).", "r²SCAN+rVV10 single point (54 atoms, 64 k-points): 26 s on 16 vCPUs (AMD EPYC).", "Together these used 11 vCPU-minutes."]}}